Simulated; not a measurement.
{"formula": "EuPdSn", "space_group": "Pnma", "property": "band gap", "method": {"name": "HSE06, without phonons or spin–orbit coupling", "program": "dft", "known_error": "In our tests HSE06 closed several narrow gaps, of up to 0.3 eV, and an optical one of 0.75 eV. A zero can also be false where the real crystal has a lower symmetry."}, "notes": ["The remaining notes are on the crystal's structure and ground state.", "r²SCAN puts Eu's filled 4f levels too high, which narrows the gap of a compound of divalent Eu or closes it, and its volume can be 5% too small.", "r²SCAN can choose the wrong magnetic order in a metal."], "caution": "The crystal's structure or ground state is in some doubt; see the notes after the results.", "values": {"band_gap_eV": 0.0}, "structure": {"cell": {"a": 7.544, "b": 4.736, "c": 7.954}, "sites": [["Eu", "4c", 0.0212, 0.25, 0.1882], ["Pd", "4c", 0.2977, 0.25, 0.9019], ["Sn", "4c", 0.1702, 0.25, 0.5788]], "relaxed_in": "r²SCAN", "starting_structure": "a calculated one from the Materials Project"}, "ground_state": {"method": "r²SCAN", "program": "dft", "energy_above_hull_meV_per_atom": 0, "band_gap_eV": 0.0, "band_gap_with_spin_orbit_eV": 0.0, "magnetic_order": "antiferromagnetic"}, "notes_on_the_results": {"notes": ["The remaining notes are on the crystal's structure and ground state.", "Learned potentials relaxed some other structures of this formula and put them higher, and DFT didn't calculate them, so one may still be lower.", "Spin–orbit coupling takes the ground state's density of states at the Fermi level from 0.66 to 1.01 per eV per atom. So large a change may come from a sharp peak, and is then unreliable."]}, "run_times": {"this_property": ["HSE06 single point with band energies, 2 runs (24 atoms, 24 k-points, bands at 7 k-points, spin-polarised): 15 to 20 min each on 32 vCPUs (AMD EPYC).", "PBEsol+U single point, 2 runs (24 atoms, 4 k-points, spin-polarised): 17 to 22 s each on 4 vCPUs.", "PBEsol+U search for the lowest filling of the orbitals (24 atoms, 4 k-points, spin-polarised, light settings): 1.7 min on 4 vCPUs (AMD EPYC).", "Together these used 19 vCPU-hours."]}}